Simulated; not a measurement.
{"formula": "C6H6N2O2S", "space_group": "P2_1/c", "property": "band gap", "method": {"name": "HSE06, without phonons or spin–orbit coupling, but for the values that name the coupling", "program": "dft", "known_error": "In our tests on crystals of molecules or rare-gas atoms, HSE06's gap was 2 to 4.6 eV narrower than our G₀W₀'s and 3.8 narrower than one measured band gap, though 0.3 above one edge of absorption."}, "notes": ["HSE06's band edges were sought on its k-mesh, at points where the ground state's bands lie at or near their edges, and where its own levels pointed to a narrower gap. So a place that symmetry doesn't fix is usually taken from those bands, and is only rough.", "Coordinates of k are in the reciprocal axes of the conventional cell."], "structure": {"cell": {"a": 8.012, "b": 9.707, "c": 9.903, "beta": 117.87}, "sites": [["C", "4e", 0.0104, 0.2055, 0.3308], ["C", "4e", 0.089, 0.7079, 0.8118], ["C", "4e", 0.2561, 0.5097, 0.6013], ["C", "4e", 0.3245, 0.118, 0.3119], ["C", "4e", 0.4282, 0.5236, 0.2107], ["C", "4e", 0.446, 0.5358, 0.6518], ["H", "4e", -0.0352, 0.2371, 0.4144], ["H", "4e", -0.0303, 0.0976, 0.3044], ["H", "4e", 0.1481, 0.5498, 0.4929], ["H", "4e", 0.3454, 0.6734, 0.9737], ["H", "4e", 0.2768, 0.509, 0.1619], ["H", "4e", 0.4944, 0.5976, 0.5864], ["O", "4e", -0.0134, 0.1288, 0.6384], ["O", "4e", 0.2726, 0.731, 0.8755], ["N", "4e", 0.193, 0.067, 0.1803], ["N", "4e", 0.4882, 0.6008, 0.1306], ["S", "4e", 0.2619, 0.2168, 0.4289]], "relaxed_in": "r²SCAN+rVV10", "starting_structure": "a measured one from the Crystallography Open Database"}, "values": {"band_gap_eV": 4.14, "gap_type": "indirect, but nearly direct", "valence_top_at": "Γ", "conduction_bottom_at": "near k = (0, 0.24, 0)", "least_direct_gap_eV": 4.15, "least_direct_gap_at": "Γ", "band_gap_with_spin_orbit_eV": 4.14}, "ground_state": {"method": "r²SCAN+rVV10", "program": "dft", "energy_above_hull_meV_per_atom": 224, "band_gap_eV": 3.3, "magnetic_order": "none"}, "notes_on_the_results": {"notes": ["At their nearest, the two edges' k-points lie 0.16 Å⁻¹ apart.", "Spin–orbit coupling doesn't change the gap in r²SCAN on this structure, and so is taken not to change HSE06's.", "The remaining notes are on the crystal's structure and ground state.", "Its volume ends 7% smaller than in the measured structure from which it began. The calculation leaves out thermal and zero-point expansion."]}, "run_times": {"this_property": ["HSE06 single point with band energies (68 atoms, 8 k-points, bands at 6 k-points): 54 s on 32 vCPUs (Intel Xeon).", "r²SCAN single point, 2 runs (68 atoms): 8 s (16 k-points) and 29 s (72 k-points) on 16 vCPUs.", "r²SCAN single point with band energies, 2 runs (68 atoms, 16 k-points): 14 s (bands at 30 k-points) and 35 s (bands at 69 k-points) on 16 vCPUs.", "r²SCAN+SOC single point with band energies (68 atoms, 16 k-points, with a search for the band edges over many further k-points): 27 s on 16 vCPUs (AMD EPYC).", "Together these used 59 vCPU-minutes.", "Of these, the runs added for a study of the band edges with spin–orbit coupling (methods run: r²SCAN, r²SCAN+SOC) used 30 vCPU-minutes.", "A calculation may also rest on runs that weren't added for it."]}}